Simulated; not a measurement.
{"formula": "ZrS2", "space_group": "P-3m1", "property": "the gap and the moments in a hybrid functional", "method": {"name": "a hybrid functional, starting from the crystal as relaxed in r²SCAN+rVV10", "program": "dft", "settings": {"hybrid": "r2SCAN0"}, "run_in": "r²SCAN0", "as_run": ["The DFT code calculated the crystal as relaxed in r²SCAN+rVV10, with no atom moved, in r²SCAN0, which has 25% exact exchange at every range, with the rest of exchange and correlation from r²SCAN."], "in_general": "Bands and any moments are made self-consistent in the hybrid from the ground state's magnetic order, with atoms held and without spin–orbit coupling. The less a crystal screens, the more exact exchange it needs. In our tests against 125 nonmagnetic solids' measured gaps, HSE06 was mostly nearer where PBE0 gave under 5 eV, which averaged 0.5 too wide. PBE0 was nearer above. Beyond 6.5 eV both fell short. The DFT code gives the levels and the moments, and our own scripts find the band edges among them."}, "notes": ["The DFT code calculated the crystal as relaxed in r²SCAN+rVV10, with no atom moved, in r²SCAN0, which has 25% exact exchange at every range, with the rest of exchange and correlation from r²SCAN."], "values": {"band_gap_by_r²SCAN0_in_eV": 2.57}, "structure": {"cell": {"a": 3.674, "c": 5.86}, "sites": [["Zr", "1a", 0, 0, 0], ["S", "2d", "1/3", "2/3", 0.2462]], "relaxed_in": "r²SCAN+rVV10", "starting_structure": "a calculated one from the Materials Project"}, "notes_on_the_results": {"notes": ["Band gap (r²SCAN0): 2.57 eV, indirect, from a point near k = (0.06, 0.03, 0) to L. The least direct gap is 3.30 eV, at Γ. r²SCAN+rVV10's own gap is 1.16 eV, and its least direct gap is 1.80 eV. Here k is in the reciprocal axes of the conventional cell."]}, "run_times": {"this_calculation": ["r²SCAN0 single point with band energies (3 atoms, 288 k-points, bands at 3 k-points): 28 s on 16 vCPUs (AMD EPYC)."]}}